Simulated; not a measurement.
{"formula": "YbH2", "space_group": "Pnma", "property": "spin–orbit splittings at the band edges", "method": {"name": "r²SCAN with spin–orbit coupling", "program": "dft", "known_error": "In our tests on 11 semiconductors with no atom heavier than tellurium, r²SCAN's split-off energies were typically 5% under the measured ones (in Carrier and Wei, arXiv:cond-mat/0403409), while its gaps are usually too narrow, and its spin splittings have had only one test against measurement (Sakano et al., arXiv:1205.3005)."}, "notes": ["The bands, and so the gap, were made self-consistent with spin–orbit coupling, with no atom moved.", "The crystal has an inversion, which with time reversal keeps every level twofold, so no band's spins are split.", "Coordinates of k are in the reciprocal axes of the conventional cell.", "The remaining notes are on the crystal's structure and ground state.", "r²SCAN binds trivalent Yb too weakly, by about 0.6 eV for each Yb atom beyond its usual error, and divalent YbCl₂ by 0.4, in our tests against measurement.", "r²SCAN puts ytterbium's filled 4f states too high, so the real gap may be much wider than r²SCAN's.", "The ground state's two gaps alone don't show whether spin–orbit coupling has inverted the bands.", "With spin–orbit coupling a gap in r²SCAN is usually too narrow, unless the bands are inverted, so it needn't be nearer the real one than the gap without."], "values": {"r²SCAN_gap_without_the_coupling_eV": 0.38, "r²SCAN_gap_with_the_coupling_eV": 0.15, "valence_top_at": "near k = (0.5, 0.17, 0)", "conduction_bottom_at": "near k = (0.48, 0.38, 0)", "valence_spin_splitting_meV": 0, "valence_spin_splitting_coefficient_α_eV_Å": 0, "conduction_spin_splitting_meV": 0, "conduction_spin_splitting_coefficient_α_eV_Å": 0}, "structure": {"cell": {"a": 5.734, "b": 3.471, "c": 6.61}, "sites": [["Yb", "4c", 0.2421, 0.25, 0.1133], ["H", "4c", 0.3574, 0.25, 0.43], ["H", "4c", 0.4695, 0.25, 0.8214]], "relaxed_in": "r²SCAN", "starting_structure": "a calculated one from the Materials Project"}, "ground_state": {"method": "r²SCAN", "program": "dft", "energy_above_hull_meV_per_atom": 0, "magnetic_order": "none"}, "notes_on_the_results": {"notes": ["Without the coupling, neither edge is a threefold level that lies clear of the other bands, so no split-off energy is given."]}, "run_times": {"this_property": ["r²SCAN+SOC single point with band energies (12 atoms, 108 k-points, with a search for the band edges over many further k-points): 13 s on 16 vCPUs (AMD EPYC)."]}}